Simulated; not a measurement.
{"formula": "BaSnF6", "space_group": "R-3", "property": "point defect", "of": {"defect": "interstitial H"}, "method": {"name": "r²SCAN supercell at one k-point, searched from several starting structures in PBEsol, corrected for its size, and set against HSE06's band edges", "program": "VASP 6.6.1, with our DFT code for the band edges and the permittivity, and pydefect 0.10.1 for the correction", "known_error": "Hydrogen's levels were 0.07 eV from measured ones on average in eight semiconductors, though in wide gaps it came out deep where a shallow state is also seen; formation energies were 0.5 eV off for Schottky and Frenkel pairs, nearly all in halides, and a like calculation of neutral oxygen vacancies was 0.8 eV off."}, "notes": ["Charges from +1 to −1 were calculated, in a supercell of 64 atoms whose images lie 9.9 Å apart. There, at one mean-value k-point, away from Γ, VASP relaxed ten defect structures with PBEsol, and then, with r²SCAN, the best at each charge that the defect held. A relaxation stops, often at its first step in the second functional, once it is predicted to gain under 4 meV more in the first or 8 meV in the second, and that gain is counted. One that runs out of steps may have up to 50 meV left. The size correction (after Kumagai and Oba) uses a static permittivity of 8.5 to 8.6 by axis.", "Only its likeliest places were calculated, so a lower one may have been missed. Only the nearest neighbours are listed, so longer bonds may be left out. HSE06 often makes so wide a gap too narrow, by a few tenths of an eV or, in the widest, by over 2 eV, so levels may lie further from one edge or both than is given, and one just inside the true gap may be missed. The edges' error also passes into the formation energies of charged states, and of those with a shallow or localised carrier.", "The remaining notes are on the crystal's structure and ground state.", "The gap of a halide in r²SCAN is typically 25 to 35% too narrow, by our tests."], "caution": "Some of these results are doubtful; see the notes after them.", "structure": {"cell": {"a": 7.407, "c": 7.383}, "sites": [["Ba", "3a", 0, 0, 0], ["Sn", "3b", 0, 0, 0.5], ["F", "18f", 0.0669, 0.2346, 0.6657]], "relaxed_in": "r²SCAN", "starting_structure": "a calculated one from the Materials Project"}, "values": {"host_band_gap_eV": 7.85, "stable_charges": [1, -1], "transition_levels": [{"charges": "+1/-1", "above_valence_band_eV": 6.13, "below_conduction_band_eV": 1.71}], "formation_energy_with_fermi_level_at_valence_band_top_eV": {"+1": -3.62, "0": 2.98, "-1": 8.64}, "formation_energy_with_fermi_level_in_mid_gap_eV": 0.3, "growth_for_these_energies": {"favours_the_defect": "most", "chemical_potentials_from_elements_at_0_K_eV": {"H": -0.71}, "in_equilibrium_with": ["H₂ gas at 1000 K and 1 bar"]}, "capture_of_a_carrier": {"charge_before": -1, "captures": "hole", "zero_phonon_line_eV": 5.66, "relaxation_energy_eV": 3.03, "mean_phonon_energy_meV": null, "huang_rhys_factor": null, "classical_barrier_to_nonradiative_capture_eV": null, "emission_peak_if_radiative_eV": 2.64, "emission_width_at_300_K_eV": 1.05}}, "ground_state": {"method": "r²SCAN", "program": "our DFT code", "energy_above_hull_meV_per_atom": 0, "magnetic_order": "none"}, "notes_on_the_results": {"notes": ["Aligned by the mean electrostatic potential, HSE06's valence-band top lies 1.13 eV below r²SCAN's, and its conduction-band bottom 0.34 eV above r²SCAN's, whose gap is 6.38 eV with the supercell's settings. These values leave out spin–orbit coupling, which hardly changes the ground state's gap. Unless it is said below, a deep level stays put while those edges move, so its depth changes by that edge's shift.", "The level (+1/−1) takes more than one electron at once (negative U), and there the charge 0 lies 0.47 eV higher.", "At a charge of +1, it has 2 F at 1.11 to 1.16 Å. At a charge of −1, it has 1 Sn at 1.70 Å, and 2 F atoms have moved 0.6 to 0.7 Å away from it.", "At a charge of −1 the defect can capture a hole from the valence-band top, which frees 5.66 eV. The atoms then rearrange, by 9.3 amu^½ Å in mass-weighted distance, and give 3.03 eV to phonons, so the emission peaks at 2.64 eV. Of that relaxation, 0.62 eV is the correction for the cell's size, mostly for the ions' polarisation beyond it. The motion and its forces are only those within the cell. An atom moves by 1.5 Å or more, so that distance is too long if a like site lies nearer. By the forces that set off that motion, the phonons' mean energy is 48 meV, and so the Huang–Rhys factor is 63. That makes the band 0.90 eV wide at half its height in the cold, and 1.05 eV at 300 K. The two states' parabolas cross 0.57 eV up, which is the classical barrier to capture without light. Any error in HSE06's gap passes into these energies. This capture is at the level (0/−1), 5.66 eV above the valence-band top and 2.18 eV below the conduction-band bottom. That isn't among the levels above, since the state at a charge of 0 misses being stable by 0.47 eV where it comes nearest. In that state, with one unpaired electron and 47% of the atoms' spin on one Sn, it has 1 F at 1.02 Å. One pair of parabolas doesn't describe so long a move, so the phonons' energy, the Huang–Rhys factor and the barrier can't be trusted. The hole is taken from its band's edge, though by this method it first traps itself in this crystal, by 1.67 eV, which would lower the zero-phonon line by as much. In our tests in GaN, this method's emission peaks were 0.15 to 0.9 eV too low.", "H₂ is taken as no richer than at 1000 K and 1 bar, and all else is at 0 K. Steam and hydrogen's other gaseous compounds are counted only as solids at 0 K, so in a crystal that hydrogen reduces easily the true formation energy is higher. With the Fermi level less than 3.62 eV above the valence-band top its energy is below zero, so it would form until it had pushed the Fermi level back."]}, "run_times": {"this_property": ["Our DFT code, r²SCAN single point (8 atoms, 81 k-points): 6 s on 4 vCPUs (AMD EPYC).", "Our DFT code, HSE06 single point (8 atoms, 54 k-points): 15 s on 16 vCPUs (AMD EPYC).", "Our DFT code, r²SCAN single point with band energies (8 atoms, 160 k-points, bands at 4 k-points): 7 s on 4 vCPUs (AMD EPYC).", "Our DFT code, r²SCAN DFPT Γ-point phonons, permittivity and Born charges with their ground state (8 atoms, 81 k-points, further k-points of its own for the field's response): 13 s on 16 vCPUs (AMD EPYC).", "pydefect, finite-size charge corrections, 11 runs: 2 to 4 s each on 4 vCPUs (Intel Xeon), summing to 35 s.", "Its runs, timed or not, include those on the perfect crystal, and any on an element, but not those behind its hull of competing phases."]}}